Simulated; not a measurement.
{"formula": "RbPu2S6", "space_group": "Immm", "property": "band gap", "method": {"name": "HSE06, without phonons or spin–orbit coupling", "program": "The DFT code, with its own PAW data", "known_error": "We have no test on such magnets, and in our tests on four magnetic dioxides of actinides HSE06 missed the measured gap by 0.3 eV on average."}, "notes": ["HSE06 with spin–orbit coupling isn't set up here for magnets.", "Spin–orbit coupling, which is left out, splits a partly filled f shell, and may change this gap markedly.", "The remaining notes are on the crystal's structure and ground state.", "A partly filled 5f shell has several states in r²SCAN, and a calculation can end in one that is up to 0.1 eV per atom above the lowest, with another gap and another ranking of the magnetic orders.", "r²SCAN puts the filled 5f levels of plutonium too high and the empty ones too low, which can close a gap, and then makes its magnetic order unreliable.", "r²SCAN+rVV10 can give a metal moments that are too large, or that the real one lacks, and can choose the wrong order."], "caution": "The crystal's structure or ground state is in some doubt; see the notes after the results.", "structure": {"cell": {"a": 4.039, "b": 5.439, "c": 20.53}, "sites": [["Rb", "2a", 0, 0, 0], ["Pu", "4j", 0.5, 0, 0.313], ["S", "4i", 0, 0, 0.2207], ["S", "8l", 0, 0.1908, 0.3955]], "relaxed_in": "r²SCAN+rVV10", "starting_structure": "a guess, made by putting other elements into another crystal's structure, and relaxing or resizing it with learned potentials"}, "values": {"band_gap_eV": 0.31, "gap_type": null, "least_direct_gap_eV": null, "band_gap_with_spin_orbit_eV": null}, "ground_state": {"method": "r²SCAN+rVV10", "program": "dft", "energy_above_hull_meV_per_atom": 0, "band_gap_eV": 0.0, "band_gap_with_spin_orbit_eV": 0.0, "magnetic_order": "ferromagnetic", "kind_of_order_is_decided_in_this_method": false}, "notes_on_the_results": {"notes": ["By itself the majority spin has a gap of 0.31 eV, and the minority spin one of 3.19.", "The band edges were sought over the whole zone, but the least direct gap wasn't.", "HSE06's state is the lowest that the DFT code found in a search among other orbitals, spin states and valences, in the ground state's cell and magnetic order.", "It lies 3.2 meV per atom below the state that HSE06 reaches without a search, which has no gap.", "Its electrons have less symmetry than the structure, which wasn't relaxed in that state.", "A distortion would probably widen the gap.", "The search can miss a lower state, and doesn't try orders of the charges or orbitals that need a larger cell.", "The gap is from a k-mesh of 64 points, and changes by under 1% on one of 242.", "The remaining notes are on the crystal's structure and ground state.", "The ground state's moments on plutonium are the spins alone, without the orbital moments that spin–orbit coupling brings. The real moments on plutonium, and their order, may be quite different, or they may vanish.", "The magnetic order is undecided, since an order that lay near or below parallel spins in rougher runs has no final run on this structure.", "A distortion to a lower symmetry shifts atoms by up to 0.02 Å, which is averaged out in the structure that is given."]}, "run_times": {"this_property": ["HSE06 single point (9 atoms, 64 k-points, spin-polarised): 41 s on 16 vCPUs (Intel Xeon).", "HSE06 search for a lower state of the electrons (9 atoms, 64 k-points, spin-polarised): 14 min on 16 vCPUs (Intel Xeon).", "HSE06 single point with a search for the band edges (9 atoms, 64 k-points, spin-polarised): 29 s on 16 vCPUs (Intel Xeon).", "HSE06 single point with a search for the band edges, on a denser k-mesh (9 atoms, 242 k-points, spin-polarised): 2.5 min on 16 vCPUs (Intel Xeon).", "Together these used 4.6 vCPU-hours."]}}